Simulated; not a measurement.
{"material": "amorphous SiO₂/largely crystalline HfO₂ with an oxide layer of 50% In and 50% Zr", "family": "dipole layers between amorphous silica and largely crystalline hafnia", "design": {"dopant": "Zr", "codopant": "In", "share": 50}, "added_cations_1e14_per_cm2": {"In": 3.63, "Zr": 3.63}, "method": "Learned potentials made this structure. NEP89 quenched the two films, and PET-MAD relaxed them, and then, with every mass set to 25 u, melted the middle of the stack at 5000 K, held it at 3200 K for 4.5 ps, cooled it to 1400 K in 9 ps and then to 100 K, and relaxed it. r²SCAN at 500 eV (PAW, Γ point, dipole correction) then relaxed it for up to 12 steps, towards 0.12 eV/Å. Atoms tagged 0 stayed where the potentials put them, and those tagged 2 moved as one body. The undoped stacks' and crystalline oxides' values were calculated beforehand in the DFT code, with the same PAW files. A threshold shift is the vacuum step of a blank, which is the same stack with a layer of HfO₂, less this stack's.", "check_against_measurements": "This method missed its check: for six elements, differences between mean shifts were 0.32 V off, where 0.25 was allowed and predicting no change gives 0.44. That supports a large change's direction, and not its size. The other quantities are unchecked. No measured shift was compared for In. No measured shift was compared for Zr.", "limits": "There is no silicon channel, gate metal or fixed charge, and the layer was put at the interface by hand. The potentials have no explicit long-range electrostatics. PET-MAD's energies favour large dipoles more than r²SCAN's do, so it probably exaggerates differences between layers. The slab's free faces can set its gap. The melt's height is fixed by an assumed volume for each oxide, which the added thickness mostly repeats.", "note": "This is one small glass. Its step scatters from glass to glass by 0.6 to 1.2 V, depending on the layer, so only the mean of many is a prediction. A state's shares are as the DFT code divides it among the atoms, and another division would give other shares.", "zero_of_the_shifts": "The blank only adds HfO₂ to HfO₂, which should shift nothing, yet its vacuum step lies 0.26 ± 0.05 V from that of the stack with no layer, for an unknown cause. So the zero of these shifts is unsure by about that much, and those from the blank were mostly more negative than the measured ones. This layer's mean shift is negative from the blank and positive from the stack with no layer, so the calculation doesn't show which way it moves a threshold.", "threshold_shift_of_all_cells_V": {"mean": -0.121, "standard_error": 0.066, "cells": 128, "mean_from_the_stack_with_no_layer": 0.144}, "r2SCAN": {"vacuum_step_hafnia_less_silica_eV": -0.388, "slab_gap_eV": 2.202, "highest_filled_state_shares": {"O": 0.95, "Si": 0.0, "Hf": 0.04, "Zr": 0.0, "In": 0.0}, "lowest_empty_state_shares": {"O": 0.5, "Si": 0.03, "Hf": 0.03, "Zr": 0.01, "In": 0.44}, "threshold_shift_V": -0.902, "largest_force_left_eV_per_angstrom": 0.052, "dopants": {"In": {"effective_coordination_number": 4.15, "oxygen_bond_angstrom": 2.073, "share_of_its_oxygens_on_Si": 0.5, "share_of_its_oxygens_on_Hf": 0.5}, "Zr": {"effective_coordination_number": 4.68, "oxygen_bond_angstrom": 2.035, "share_of_its_oxygens_on_Si": 0.19, "share_of_its_oxygens_on_Hf": 0.75}}, "Si_O_Si_bridges": 42, "oxygens_on_one_Si": 12, "O_O_bonds": 0}, "structure_from_the_learned_potentials": {"cell_angstrom": [10.5, 10.5, 29.0], "elements": "O Si O Si O O O Si Si Si Si O O O O O O O Si O O O O O O O O Si Si O O O Si Si Si Si O O O O O Si O Si Si O O Si O O O Si Si Si O O Si O O O O O O O O O O Si Si O O Si O O O Hf Hf O O O O Hf Hf O O Hf O O O Hf Hf O Hf O O O O O O Hf Hf Hf O Hf Hf O O O O O O O O O Hf Hf Hf O O O O Hf Hf O O O Hf O O Hf O Hf Hf O Hf O O O O Hf O O O O Zr O O O O O Zr O Zr O In In In O Zr O O O O In O O", "tags": "0001110010001000011100110010001011000011000011100001111111001111101111101221112211222212211111211122221112111111111222212222221111212121221222221111111111111111111111", "positions_angstrom": [[5.39, 8.342, 5.752], [2.246, 3.444, 5.836], [2.34, 6.485, 7.82], [3.743, 8.934, 10.741], [9.028, 5.475, 10.418], [2.205, 2.57, 11.946], [1.194, 2.421, 5.118], [0.856, 8.887, 6.334], [7.696, 4.597, 10.024], [4.861, 2.137, 6.45], [2.404, 6.354, 6.191], [0.125, 1.775, 7.443], [9.317, 9.8, 10.557], [1.341, 10.381, 5.897], [5.27, 7.155, 8.068], [6.27, 3.005, 6.462], [5.158, 4.375, 8.311], [3.114, 3.729, 9.758], [1.06, 1.574, 11.245], [3.873, 4.787, 11.939], [3.773, 2.955, 5.543], [7.704, 4.504, 8.346], [0.025, 8.018, 12.21], [1.403, 8.001, 16.003], [3.962, 6.274, 5.822], [1.108, 8.76, 7.932], [2.543, 8.171, 9.957], [6.443, 4.4, 7.315], [5.823, 9.786, 6.366], [7.312, 9.922, 5.777], [6.943, 0.287, 10.082], [1.628, 7.661, 5.596], [5.528, 5.199, 12.078], [8.94, 3.09, 12.194], [0.986, 2.712, 8.423], [5.941, 8.342, 8.923], [6.418, 5.698, 6.323], [5.719, 9.681, 7.994], [5.726, 0.569, 12.406], [1.027, 0.022, 11.748], [4.353, 1.982, 8.002], [0.433, 1.247, 5.94], [5.031, 0.62, 5.892], [8.786, 10.09, 6.33], [10.149, 9.57, 11.96], [5.159, 8.284, 10.32], [3.493, 8.789, 12.341], [1.553, 7.498, 8.834], [9.752, 8.802, 6.067], [9.444, 0.815, 5.478], [1.853, 4.984, 5.501], [2.624, 4.02, 11.276], [0.06, 5.211, 9.982], [7.816, 8.961, 16.512], [4.101, 0.038, 10.494], [10.119, 2.138, 11.638], [5.553, 0.814, 10.758], [5.288, 2.367, 10.334], [0.121, 3.906, 9.071], [8.699, 10.322, 7.945], [7.531, 8.355, 9.232], [6.331, 5.256, 10.626], [6.206, 4.105, 12.988], [0.345, 6.684, 9.424], [1.355, 1.704, 9.653], [2.088, 3.343, 7.435], [1.235, 4.961, 11.138], [8.168, 9.861, 9.428], [4.479, 3.136, 9.122], [7.986, 3.228, 10.86], [8.221, 2.39, 13.473], [5.295, 6.881, 6.466], [3.602, 7.69, 20.197], [7.831, 0.651, 23.878], [7.502, 9.401, 22.064], [5.373, 6.662, 16.741], [4.653, 2.641, 19.709], [8.925, 5.768, 17.736], [10.271, 0.656, 23.827], [4.974, 9.407, 21.868], [6.288, 6.041, 18.496], [2.141, 4.677, 18.547], [1.14, 4.151, 22.353], [2.58, 4.15, 23.88], [5.021, 7.656, 23.826], [8.976, 5.901, 23.453], [6.118, 4.077, 20.112], [7.83, 4.151, 23.882], [2.253, 2.401, 22.065], [9.948, 2.235, 19.842], [4.702, 9.297, 19.785], [3.027, 2.811, 18.293], [5.794, 0.758, 16.678], [3.572, 4.383, 20.098], [2.58, 0.65, 23.879], [5.918, 1.803, 15.04], [9.04, 7.717, 19.877], [1.079, 0.944, 20.199], [7.503, 2.402, 22.066], [3.725, 5.9, 23.454], [3.726, 9.399, 23.453], [6.39, 4.152, 22.354], [8.723, 3.857, 19.433], [4.721, 6.08, 19.804], [7.176, 4.253, 18.116], [2.252, 9.401, 22.065], [8.287, 3.282, 16.476], [3.733, 0.683, 19.828], [1.85, 5.944, 13.619], [0.79, 4.17, 20.124], [6.13, 4.849, 16.265], [0.972, 4.626, 16.687], [4.904, 9.87, 15.257], [6.95, 7.698, 16.086], [2.183, 1.021, 18.517], [1.139, 0.651, 22.354], [8.976, 2.402, 23.455], [10.271, 4.156, 23.823], [10.225, 2.408, 21.869], [3.71, 5.806, 17.966], [7.831, 7.651, 23.879], [1.14, 7.651, 22.351], [8.976, 9.401, 23.454], [2.58, 7.65, 23.877], [10.224, 9.41, 21.867], [10.224, 5.91, 21.868], [3.278, 9.102, 16.36], [6.252, 7.951, 20.259], [6.28, 0.224, 20.24], [7.943, 9.41, 19.849], [2.253, 5.9, 22.065], [0.453, 9.905, 15.523], [6.39, 7.651, 22.353], [0.378, 2.216, 18.015], [6.389, 0.65, 22.353], [3.898, 0.443, 17.262], [7.503, 5.9, 22.067], [10.271, 7.656, 23.824], [5.407, 6.642, 12.752], [3.725, 2.4, 23.455], [4.975, 2.407, 21.871], [5.02, 4.155, 23.826], [5.021, 0.653, 23.825], [4.974, 5.91, 21.869], [10.239, 3.019, 16.334], [3.981, 7.351, 15.443], [0.052, 1.352, 15.369], [8.901, 0.62, 19.729], [7.234, 9.602, 17.919], [7.529, 10.331, 15.643], [0.038, 6.179, 13.109], [9.429, 8.703, 16.447], [9.696, 5.84, 19.637], [9.327, 10.04, 13.299], [6.886, 3.625, 14.804], [3.559, 6.946, 13.485], [7.476, 0.516, 13.719], [9.741, 6.261, 14.871], [0.022, 6.628, 16.642], [2.276, 10.047, 14.607], [4.594, 8.454, 17.815], [5.94, 2.425, 18.036], [0.865, 6.378, 18.649], [4.004, 10.456, 13.539], [1.474, 10.151, 17.224], [9.556, 4.432, 12.809]]}, "structure_after_r2SCAN": {"cell_angstrom": [10.5, 10.5, 29.0], "elements": "O Si O Si O O O Si Si Si Si O O O O O O O Si O O O O O O O O Si Si O O O Si Si Si Si O O O O O Si O Si Si O O Si O O O Si Si Si O O Si O O O O O O O O O O Si Si O O Si O O O Hf Hf O O O O Hf Hf O O Hf O O O Hf Hf O Hf O O O O O O Hf Hf Hf O Hf Hf O O O O O O O O O Hf Hf Hf O O O O Hf Hf O O O Hf O O Hf O Hf Hf O Hf O O O O Hf O O O O Zr O O O O O Zr O Zr O In In In O Zr O O O O In O O", "tags": "0001110010001000011100110010001011000011000011100001111111001111101111101221112211222212211111211122221112111111111222212222221111212121221222221111111111111111111111", "positions_angstrom": [[5.39, 8.342, 5.752], [2.246, 3.444, 5.836], [2.34, 6.485, 7.82], [3.732, 8.999, 10.711], [9.029, 5.512, 10.384], [2.218, 2.616, 11.941], [1.194, 2.421, 5.118], [0.856, 8.887, 6.334], [7.689, 4.644, 10.02], [4.861, 2.137, 6.45], [2.404, 6.354, 6.191], [0.125, 1.775, 7.443], [9.306, 9.882, 10.55], [1.341, 10.381, 5.897], [5.27, 7.155, 8.068], [6.27, 3.005, 6.462], [5.158, 4.375, 8.311], [3.111, 3.74, 9.739], [1.061, 1.64, 11.243], [3.897, 4.805, 11.907], [3.773, 2.955, 5.543], [7.704, 4.504, 8.346], [0.027, 8.121, 12.158], [1.337, 8.278, 15.961], [3.962, 6.274, 5.822], [1.108, 8.76, 7.932], [2.544, 8.181, 9.951], [6.443, 4.4, 7.315], [5.823, 9.786, 6.366], [7.312, 9.922, 5.777], [6.932, 0.327, 10.049], [1.628, 7.661, 5.596], [5.518, 5.303, 12.044], [8.956, 3.186, 12.187], [0.986, 2.712, 8.423], [5.941, 8.342, 8.923], [6.418, 5.698, 6.323], [5.719, 9.681, 7.994], [5.695, 0.628, 12.365], [1.024, 0.095, 11.732], [4.353, 1.982, 8.002], [0.433, 1.247, 5.94], [5.031, 0.62, 5.892], [8.786, 10.09, 6.33], [10.144, 9.668, 11.952], [5.141, 8.321, 10.306], [3.488, 8.932, 12.311], [1.553, 7.498, 8.834], [9.752, 8.802, 6.067], [9.444, 0.815, 5.478], [1.853, 4.984, 5.501], [2.638, 4.061, 11.258], [0.065, 5.22, 9.973], [7.755, 9.21, 16.447], [4.101, 0.088, 10.402], [10.126, 2.228, 11.61], [5.543, 0.85, 10.722], [5.3, 2.411, 10.322], [0.121, 3.906, 9.071], [8.699, 10.322, 7.945], [7.527, 8.376, 9.248], [6.333, 5.34, 10.589], [6.274, 4.269, 12.957], [0.335, 6.689, 9.397], [1.374, 1.722, 9.65], [2.088, 3.343, 7.435], [1.265, 4.999, 11.096], [8.156, 9.89, 9.43], [4.472, 3.144, 9.117], [7.98, 3.286, 10.863], [8.236, 2.522, 13.47], [5.295, 6.881, 6.466], [3.385, 8.187, 20.038], [7.677, 1.064, 23.739], [7.349, 9.814, 21.926], [5.325, 6.9, 16.619], [4.51, 3.027, 19.627], [8.826, 6.118, 17.637], [10.118, 1.069, 23.688], [4.82, 9.821, 21.73], [6.164, 6.34, 18.408], [2.031, 4.988, 18.424], [0.986, 4.564, 22.215], [2.426, 4.563, 23.741], [4.867, 8.069, 23.688], [8.823, 6.314, 23.315], [6.028, 4.371, 20.0], [7.677, 4.564, 23.743], [2.1, 2.814, 21.927], [9.795, 2.601, 19.716], [4.549, 9.795, 19.612], [2.914, 3.104, 18.16], [5.788, 0.996, 16.72], [3.46, 4.797, 19.956], [2.427, 1.063, 23.741], [5.888, 1.988, 15.014], [8.903, 8.082, 19.739], [0.885, 1.296, 20.093], [7.349, 2.816, 21.928], [3.571, 6.314, 23.316], [3.572, 9.813, 23.314], [6.236, 4.566, 22.216], [8.608, 4.248, 19.368], [4.522, 6.613, 19.637], [7.036, 4.543, 18.085], [2.099, 9.814, 21.926], [8.235, 3.526, 16.46], [3.526, 1.155, 19.943], [1.836, 6.024, 13.575], [0.662, 4.531, 19.998], [6.06, 5.078, 16.189], [0.874, 4.921, 16.58], [4.719, 10.251, 15.369], [6.911, 7.951, 15.984], [2.078, 1.341, 18.512], [0.986, 1.064, 22.215], [8.823, 2.815, 23.316], [10.118, 4.57, 23.685], [10.072, 2.821, 21.731], [3.576, 6.1, 17.795], [7.678, 8.064, 23.74], [0.987, 8.065, 22.213], [8.822, 9.814, 23.315], [2.427, 8.063, 23.739], [10.071, 9.824, 21.729], [10.07, 6.323, 21.729], [3.206, 9.292, 16.409], [6.078, 8.36, 20.119], [6.133, 0.627, 20.074], [7.824, 9.765, 19.774], [2.099, 6.313, 21.926], [0.416, 10.18, 15.45], [6.236, 8.064, 22.215], [0.276, 2.534, 17.915], [6.236, 1.064, 22.214], [4.0, 0.43, 17.662], [7.349, 6.314, 21.929], [10.118, 8.069, 23.686], [5.339, 6.757, 12.674], [3.572, 2.813, 23.317], [4.822, 2.82, 21.732], [4.867, 4.568, 23.688], [4.868, 1.066, 23.687], [4.82, 6.323, 21.731], [10.18, 3.299, 16.214], [3.95, 7.668, 15.321], [0.046, 1.622, 15.269], [8.726, 1.004, 19.558], [7.11, 9.907, 17.811], [7.472, 10.567, 15.57], [0.019, 6.303, 13.079], [9.37, 8.982, 16.412], [9.588, 6.194, 19.54], [9.335, 10.175, 13.281], [6.852, 3.788, 14.809], [3.499, 7.095, 13.434], [7.448, 0.674, 13.651], [9.674, 6.471, 14.785], [-0.088, 6.924, 16.583], [2.196, 10.24, 14.515], [4.555, 8.521, 17.755], [5.816, 2.722, 17.937], [0.762, 6.711, 18.536], [3.941, 10.627, 13.528], [1.496, 10.49, 17.126], [9.594, 4.528, 12.768]]}, "run_times": ["melt and quench of 2 cells with the learned potential PET-MAD, 64 runs (166 atoms): 2,356 to 4,833 s each on 4 vCPUs (AMD EPYC, Intel Xeon).", "r²SCAN relaxation, 128 runs (166 atoms): 92 to 1,070 s each on 16 vCPUs (AMD EPYC, Intel Xeon).", "HSE06 single point, 4 runs (166 atoms): 469 to 972 s each on 16 vCPUs (AMD EPYC, Intel Xeon)."]}